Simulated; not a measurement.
{"formula": "LiBa2AgH6", "space_group": "Fm-3m", "property": "band gap", "method": {"name": "HSE06, without phonons or spin–orbit coupling, but for the values that name the coupling", "program": "dft", "known_error": "In our tests on 80 compounds of Cu or Ag, HSE06 missed the measured gap by 0.35 eV on average, and was usually too narrow."}, "values": {"band_gap_eV": 2.06, "gap_type": "direct", "valence_top_at": "X", "conduction_bottom_at": "X", "least_direct_gap_eV": 2.06, "band_gap_with_spin_orbit_eV": 2.06}, "structure": {"cell": {"a": 8.138}, "sites": [["Li", "4a", 0, 0, 0], ["Ba", "8c", 0.25, 0.25, 0.25], ["Ag", "4b", 0.5, 0.5, 0.5], ["H", "24e", 0.2477, 0, 0]], "relaxed_in": "r²SCAN", "starting_structure": "a calculated one from the Alexandria database"}, "ground_state": {"method": "r²SCAN", "program": "dft", "energy_above_hull_meV_per_atom": 36, "band_gap_eV": 1.58, "magnetic_order": "none"}, "notes_on_the_results": {"notes": ["Spin–orbit coupling doesn't change the gap in r²SCAN on this structure, and so is taken not to change HSE06's."]}, "run_times": {"this_property": ["HSE06 single point with band energies (10 atoms, 4×4×4 k-mesh, bands at 1 k-point): 10 s on 16 vCPUs (Intel Xeon).", "r²SCAN+SOC single point with band energies (10 atoms, 4×4×4 k-mesh, with a search for the band edges over many further k-points): 6 s on 16 vCPUs (Intel Xeon).", "Together these used 4.3 vCPU-minutes.", "Of these, the runs added for a study of the band edges with spin–orbit coupling (methods run: r²SCAN+SOC) used 96 vCPU-seconds.", "A calculation may also rest on runs that weren't added for it."]}}